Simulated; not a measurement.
{"formula": "K2EuSiSe5", "space_group": "P2_1/c", "property": "the gap and the moments in a hybrid functional", "method": {"name": "a hybrid functional, starting from the crystal as relaxed in r²SCAN+rVV10", "program": "our DFT code", "settings": {"hybrid": "PBE0"}, "run_in": "PBE0", "as_run": ["Our DFT code calculated the crystal as relaxed in r²SCAN+rVV10, with no atom moved and in its magnetic order, in PBE0, which has 25% exact exchange at every range, with the rest of exchange and correlation from PBE."], "in_general": "Bands and any moments are made self-consistent in the hybrid from the ground state's magnetic order, with atoms held and without spin–orbit coupling. The less a crystal screens, the more exact exchange it needs. In our tests against 125 nonmagnetic solids' measured gaps, HSE06 was mostly nearer where PBE0 gave under 5 eV, which averaged 0.5 too wide. PBE0 was nearer above. Beyond 6.5 eV both fell short. Our DFT code gives the levels and the moments, and our own scripts find the band edges among them.", "caveats": ["With divalent europium a hybrid's gap can depend on the code. In HSE06, on the same structures of 18 such crystals, VASP's gap was 6 to about 75% narrower than that of our DFT code, with a median of 13%. The difference was mostly about 0.2 eV, so it matters most in narrow gaps. Our DFT code is probably nearer to HSE06's own result, since its all-electron and PAW gaps agreed within 3% in three such crystals, though no independent code has confirmed that."]}, "notes": ["Our DFT code calculated the crystal as relaxed in r²SCAN+rVV10, with no atom moved and in its magnetic order, in PBE0, which has 25% exact exchange at every range, with the rest of exchange and correlation from PBE."], "structure": {"cell": {"a": 11.621, "b": 9.776, "c": 8.822, "beta": 91.28}, "sites": [["K", "4e", 0.0535, 0.1985, 0.0364], ["K", "4e", 0.196, 0.5555, 0.8681], ["Eu", "4e", 0.4855, 0.2308, 0.1004], ["Si", "4e", 0.2525, 0.02, 0.792], ["Se", "4e", 0.0739, 0.5141, 0.1941], ["Se", "4e", 0.2466, 0.6293, 0.496], ["Se", "4e", 0.2868, 0.2406, 0.8531], ["Se", "4e", 0.3997, 0.5393, 0.1376], ["Se", "4e", 0.4151, 0.5629, 0.6652]], "relaxed_in": "r²SCAN+rVV10", "starting_structure": "a measured one from the Crystallography Open Database"}, "values": {"band_gap_by_PBE0_in_eV": 2.63}, "notes_on_the_results": {"notes": ["Band gap (PBE0): 2.63 eV, indirect, from the zone-boundary point k = (0, 0.5, 0) to a point near k = (0.3, 0, 0.25). Both edges belong to the majority spin. The least direct gap within one spin is 2.65 eV, at a point near k = (0.3, 0, 0.25). r²SCAN+rVV10's own gap is 0.43 eV, and direct. Here k is in the reciprocal axes of the conventional cell. With divalent europium this gap depends on the code: VASP's is usually narrower than our DFT code's.", "Moments in PBE0: Eu 6.91 (6.83 before) μB, with a net moment of 7.00 μB per formula unit."]}, "run_times": {"this_calculation": ["Our DFT code, PBE0 single point (36 atoms, 4 k-points, spin-polarised): 69 s on 32 vCPUs (AMD EPYC).", "Our DFT code, PBE0 single point with band energies (36 atoms, 4 k-points, bands at 7 k-points, spin-polarised): 6.1 min on 32 vCPUs (Intel Xeon).", "Together these used 3.9 vCPU-hours."]}}